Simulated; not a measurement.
{"formula": "FeSiO3", "space_group": "P2_1/c", "property": "Bader charges", "method": {"name": "r²SCAN+U (U = 2.5 eV on Fe), with Bader's analysis of the density", "program": "our DFT code", "known_error": "In our tests on over 100 crystals, our DFT code's and VASP's mean charges of an element differed by 0.01 e in the median, and by about 0.3 e at most, in perchlorates, where our DFT code's match a calculation with all the electrons."}, "notes": ["Sites are numbered by element in the order of the structure's list, and are given only where an element's atoms differ by 0.05 e or more.", "A Bader charge is not an oxidation state: in a salt it's usually smaller, and in an alloy it also counts how the atoms share the space.", "Our own script averages the atoms' charges, and gives any maximum of the density on a bond between two like atoms of a non-metal or metalloid to those atoms.", "The remaining notes are on the crystal's structure and ground state.", "The measured crystal that matches it was made under high pressure, and may be only metastable at normal pressure.", "In our tests on oxides, the gap in r²SCAN with a U missed measured ones by 0.5 eV on average, and was about as often too wide as too narrow.", "r²SCAN+U can choose the wrong magnetic order, or give one to a crystal that really has none."], "values": {"mean_charges_e": {"Fe": 1.51, "Si": 3.32, "O": -1.61}, "charges_of_unlike_sites_e": {"O1": -1.69, "O2": -1.58, "O3": -1.57, "O4": -1.58, "O5": -1.57, "O6": -1.69}, "mean_basin_volumes_Å3": {"Fe": 10.0, "Si": 2.8, "O": 14.1}}, "structure": {"cell": {"a": 9.49, "b": 9.099, "c": 5.251, "beta": 103.27}, "sites": [["Fe", "4e", 0.243, 0.0125, 0.4697], ["Fe", "4e", 0.25, 0.6545, 0.4752], ["Si", "4e", 0.0527, 0.1665, 0.81], ["Si", "4e", 0.4531, 0.1612, 0.2469], ["O", "4e", 0.1044, 0.203, 0.1279], ["O", "4e", 0.123, 0.6659, 0.7655], ["O", "4e", 0.1319, 0.0197, 0.7471], ["O", "4e", 0.3724, 0.6587, 0.1875], ["O", "4e", 0.3718, 0.0051, 0.2097], ["O", "4e", 0.3942, 0.2318, 0.4932]], "relaxed_in": "r²SCAN+U (U = 2.5 eV on Fe)", "starting_structure": "a calculated one from the Materials Project"}, "ground_state": {"method": "r²SCAN+U", "program": "our DFT code", "energy_above_hull_meV_per_atom": 0, "magnetic_order": "antiferromagnetic"}, "run_times": {"this_property": ["Our DFT code, r²SCAN+U single point with Bader charges (40 atoms, 84 k-points, spin-polarised): 2.8 min on 16 vCPUs (AMD EPYC)."]}}